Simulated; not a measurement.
{"material": "amorphous SiO₂/largely crystalline HfO₂ with an oxide layer of 75% Ba and 25% W", "family": "dipole layers between amorphous silica and largely crystalline hafnia", "design": {"dopant": "W", "codopant": "Ba", "share": 75}, "added_cations_1e14_per_cm2": {"Ba": 5.44, "W": 1.81}, "method": "Learned potentials made this structure. NEP89 quenched the two films, and PET-MAD relaxed them, and then, with every mass set to 25 u, melted the middle of the stack at 5000 K, held it at 3200 K for 4.5 ps, cooled it to 1400 K in 9 ps and then to 100 K, and relaxed it. r²SCAN at 500 eV (PAW, Γ point, dipole correction) then relaxed it for up to 12 steps, towards 0.12 eV/Å. Atoms tagged 0 stayed where the potentials put them, and those tagged 2 moved as one body. The undoped stacks' and crystalline oxides' values were calculated beforehand in the DFT code, with the same PAW files. A threshold shift is the vacuum step of a blank, which is the same stack with a layer of HfO₂, less this stack's.", "check_against_measurements": "This method missed its check: for six elements, differences between mean shifts were 0.32 V off, where 0.25 was allowed and predicting no change gives 0.44. That supports a large change's direction, and not its size. The other quantities are unchecked. No measured shift was compared for Ba. No measured shift was compared for W.", "limits": "There is no silicon channel, gate metal or fixed charge, and the layer was put at the interface by hand. The potentials have no explicit long-range electrostatics. PET-MAD's energies favour large dipoles more than r²SCAN's do, so it probably exaggerates differences between layers. The slab's free faces can set its gap. The melt's height is fixed by an assumed volume for each oxide, which the added thickness mostly repeats.", "note": "This is one small glass. Its step scatters from glass to glass by 0.6 to 1.2 V, depending on the layer, so only the mean of many is a prediction. A state's shares are as the DFT code divides it among the atoms, and another division would give other shares.", "zero_of_the_shifts": "The blank only adds HfO₂ to HfO₂, which should shift nothing, yet its vacuum step lies 0.26 ± 0.05 V from that of the stack with no layer, for an unknown cause. So the zero of these shifts is unsure by about that much, and those from the blank were mostly more negative than the measured ones.", "threshold_shift_of_all_cells_V": {"mean": -1.109, "standard_error": 0.077, "cells": 126, "mean_from_the_stack_with_no_layer": -0.844}, "r2SCAN": {"vacuum_step_hafnia_less_silica_eV": 0.431, "slab_gap_eV": 2.877, "highest_filled_state_shares": {"O": 0.93, "Si": 0.0, "Hf": 0.04, "W": 0.0, "Ba": 0.03}, "lowest_empty_state_shares": {"O": 0.56, "Si": 0.38, "Hf": 0.0, "W": 0.03, "Ba": 0.03}, "threshold_shift_V": -2.126, "largest_force_left_eV_per_angstrom": 0.087, "dopants": {"Ba": {"effective_coordination_number": 5.62, "oxygen_bond_angstrom": 2.682, "share_of_its_oxygens_on_Si": 0.33, "share_of_its_oxygens_on_Hf": 0.56}, "W": {"effective_coordination_number": 4.49, "oxygen_bond_angstrom": 1.846, "share_of_its_oxygens_on_Si": 0.2, "share_of_its_oxygens_on_Hf": 0.4}}, "Si_O_Si_bridges": 43, "oxygens_on_one_Si": 9, "O_O_bonds": 0}, "structure_from_the_learned_potentials": {"cell_angstrom": [10.5, 10.5, 30.0], "elements": "O O O O O Si Si O O O O O O O Si O O Si O O O Si Si Si Si O O Si O O O Si O Si O O O O O O O Si O O O Si O Si O O Si Si O O Si O Si O O Si Si O O O Si O Si O O Si O Si O O O O Hf Hf O Hf Hf O O O O O O O O Hf O O Hf Hf O Hf O Hf Hf O O O Hf O Hf Hf O Hf O Hf O O O O Hf O Hf Hf O Hf O Hf O Hf O O O O O O O O O O O O O O O Hf Hf Hf O O O W O Ba Ba O O Ba Ba O O Ba O O O Ba O O O W", "tags": "00010000110000011110000101110100111110010010011010111110110100111001111021121221221111122221212221111121122211212212122211121112221211222121211211111111111111111111", "positions_angstrom": [[8.595, 2.858, 5.249], [7.49, 2.323, 7.559], [4.572, 2.184, 7.844], [2.809, 8.099, 12.972], [8.938, 7.068, 8.501], [7.246, 3.088, 6.15], [4.482, 1.883, 6.254], [7.182, 4.684, 6.433], [7.438, 3.753, 11.672], [6.047, 0.226, 9.292], [0.291, 10.341, 7.914], [3.583, 8.041, 5.797], [9.866, 8.601, 6.208], [5.073, 6.066, 6.361], [10.054, 2.414, 5.851], [10.003, 4.627, 11.65], [2.118, 5.032, 12.101], [4.913, 1.413, 9.251], [3.478, 4.794, 9.885], [5.875, 2.416, 5.57], [7.478, 7.368, 6.399], [3.532, 6.531, 6.401], [8.811, 2.454, 8.481], [6.005, 9.468, 10.356], [6.568, 6.095, 6.936], [8.783, 3.774, 9.423], [3.564, 0.629, 9.783], [3.328, 4.205, 11.373], [2.935, 6.519, 7.922], [2.064, 8.972, 10.485], [10.207, 0.818, 5.513], [3.209, 9.513, 6.385], [3.617, 9.431, 16.605], [1.636, 8.42, 11.988], [2.702, 2.68, 11.342], [1.201, 2.115, 13.605], [8.955, 1.151, 9.382], [2.65, 5.409, 5.588], [6.499, 6.269, 8.557], [5.441, 2.556, 10.277], [4.184, 0.282, 6.009], [2.167, 3.931, 6.129], [1.026, 5.608, 9.727], [8.343, 9.506, 8.026], [10.048, 2.59, 7.461], [7.633, 6.97, 9.487], [4.76, 4.17, 12.133], [9.527, 10.202, 8.923], [8.056, 6.036, 10.714], [0.786, 3.398, 5.425], [3.585, 8.182, 17.601], [1.497, 1.992, 12.099], [9.805, 9.53, 10.367], [4.595, 8.71, 10.098], [0.79, 5.639, 11.339], [2.064, 4.099, 7.763], [3.285, 9.517, 9.58], [0.478, 1.213, 11.182], [1.741, 9.798, 5.789], [8.569, 4.529, 10.813], [8.673, 8.107, 7.232], [3.147, 9.31, 7.987], [0.59, 7.147, 11.798], [6.063, 9.999, 11.87], [10.024, 10.402, 11.74], [3.262, 2.797, 5.724], [2.335, 5.307, 8.834], [6.642, 8.969, 14.301], [7.148, 8.36, 10.118], [5.94, 3.056, 11.737], [6.143, 1.946, 12.835], [0.245, 10.005, 6.324], [3.945, 2.692, 24.684], [4.857, 8.041, 18.749], [6.579, 3.027, 17.426], [1.504, 2.691, 24.745], [9.062, 1.043, 20.612], [2.653, 4.441, 24.319], [9.153, 7.94, 22.73], [8.002, 1.04, 16.919], [0.064, 6.19, 23.22], [9.194, 9.696, 24.68], [6.741, 9.929, 17.361], [2.408, 8.293, 18.761], [1.722, 2.128, 16.88], [10.339, 9.699, 21.121], [2.514, 9.624, 20.99], [9.193, 2.695, 24.683], [6.752, 2.693, 24.738], [2.652, 0.94, 24.318], [6.433, 0.943, 22.919], [7.869, 9.809, 20.727], [7.899, 4.442, 24.312], [9.251, 4.277, 20.558], [1.503, 9.689, 24.743], [0.066, 2.692, 23.214], [9.156, 0.949, 22.727], [1.312, 2.51, 18.751], [1.12, 9.756, 19.51], [2.52, 0.658, 18.931], [10.424, 0.872, 19.093], [10.194, 8.342, 18.909], [2.652, 7.939, 24.32], [5.2, 1.045, 19.181], [6.117, 6.15, 19.142], [5.314, 6.193, 23.21], [6.428, 4.443, 22.921], [7.9, 7.942, 24.312], [5.077, 9.625, 20.986], [3.7, 0.906, 20.619], [3.905, 0.943, 22.733], [5.026, 2.686, 21.104], [6.752, 6.193, 24.736], [3.946, 9.695, 24.69], [9.068, 8.066, 20.534], [3.904, 7.947, 22.733], [3.633, 7.884, 20.647], [7.902, 0.943, 24.31], [1.181, 0.942, 22.929], [0.068, 9.69, 23.214], [5.21, 6.438, 20.991], [6.383, 2.842, 19.541], [10.352, 2.625, 21.164], [5.315, 2.692, 23.211], [9.101, 5.53, 16.662], [10.256, 3.878, 18.906], [2.498, 2.544, 20.664], [1.179, 4.443, 22.933], [1.505, 6.19, 24.751], [3.948, 6.193, 24.687], [9.902, 6.209, 20.93], [6.753, 9.693, 24.738], [7.436, 7.747, 19.321], [7.728, 1.144, 18.977], [9.15, 4.448, 22.728], [3.901, 4.447, 22.73], [9.194, 6.192, 24.692], [9.401, 10.382, 16.301], [1.181, 7.937, 22.931], [6.411, 9.797, 19.348], [5.314, 9.694, 23.215], [3.465, 4.344, 20.498], [5.028, 4.415, 19.207], [6.43, 7.944, 22.921], [8.818, 0.385, 12.613], [6.17, 0.088, 13.698], [7.226, 4.495, 14.841], [4.268, 1.466, 16.754], [1.237, 0.148, 15.432], [7.848, 2.711, 20.901], [4.501, 0.159, 14.175], [8.882, 2.64, 13.781], [8.245, 8.058, 16.543], [3.378, 6.816, 16.802], [7.563, 4.799, 19.505], [4.468, 7.4, 14.57], [2.597, 6.196, 20.609], [0.651, 9.588, 12.625], [8.822, 2.876, 16.332], [1.026, 6.022, 18.077], [6.982, 1.053, 15.078], [2.481, 4.15, 18.752], [6.507, 5.836, 17.135], [7.681, 4.428, 16.525]]}, "structure_after_r2SCAN": {"cell_angstrom": [10.5, 10.5, 30.0], "elements": "O O O O O Si Si O O O O O O O Si O O Si O O O Si Si Si Si O O Si O O O Si O Si O O O O O O O Si O O O Si O Si O O Si Si O O Si O Si O O Si Si O O O Si O Si O O Si O Si O O O O Hf Hf O Hf Hf O O O O O O O O Hf O O Hf Hf O Hf O Hf Hf O O O Hf O Hf Hf O Hf O Hf O O O O Hf O Hf Hf O Hf O Hf O Hf O O O O O O O O O O O O O O O Hf Hf Hf O O O W O Ba Ba O O Ba Ba O O Ba O O O Ba O O O W", "tags": "00010000110000011110000101110100111110010010011010111110110100111001111021121221221111122221212221111121122211212212122211121112221211222121211211111111111111111111", "positions_angstrom": [[8.595, 2.858, 5.249], [7.49, 2.323, 7.559], [4.572, 2.184, 7.844], [2.767, 8.24, 13.067], [8.938, 7.068, 8.501], [7.246, 3.088, 6.15], [4.482, 1.883, 6.254], [7.182, 4.684, 6.433], [7.455, 3.735, 11.655], [6.02, 0.169, 9.197], [0.291, 10.341, 7.914], [3.583, 8.041, 5.797], [9.866, 8.601, 6.208], [5.073, 6.066, 6.361], [10.054, 2.414, 5.851], [10.026, 4.632, 11.63], [2.146, 5.02, 12.082], [4.924, 1.385, 9.242], [3.488, 4.787, 9.867], [5.875, 2.416, 5.57], [7.478, 7.368, 6.399], [3.532, 6.531, 6.401], [8.811, 2.454, 8.481], [6.006, 9.454, 10.319], [6.568, 6.095, 6.936], [8.796, 3.777, 9.413], [3.568, 0.618, 9.783], [3.337, 4.171, 11.35], [2.935, 6.519, 7.922], [2.058, 8.994, 10.518], [10.207, 0.818, 5.513], [3.209, 9.513, 6.385], [3.977, 9.314, 16.65], [1.616, 8.455, 12.034], [2.644, 2.673, 11.245], [1.402, 2.001, 13.61], [8.953, 1.149, 9.374], [2.65, 5.409, 5.588], [6.499, 6.269, 8.557], [5.496, 2.484, 10.284], [4.184, 0.282, 6.009], [2.167, 3.931, 6.129], [1.039, 5.641, 9.725], [8.343, 9.506, 8.026], [10.048, 2.59, 7.461], [7.639, 6.955, 9.488], [4.76, 4.082, 12.109], [9.527, 10.202, 8.923], [8.069, 6.028, 10.71], [0.786, 3.398, 5.425], [3.977, 8.032, 17.616], [1.532, 1.931, 12.082], [9.788, 9.527, 10.359], [4.588, 8.688, 10.092], [0.818, 5.64, 11.344], [2.064, 4.099, 7.763], [3.282, 9.507, 9.592], [0.365, 1.244, 11.263], [1.741, 9.798, 5.789], [8.581, 4.52, 10.818], [8.673, 8.107, 7.232], [3.147, 9.31, 7.987], [0.624, 7.139, 11.833], [6.137, 10.013, 11.796], [9.948, 10.38, 11.751], [3.262, 2.797, 5.724], [2.335, 5.307, 8.834], [7.123, 8.869, 14.113], [7.146, 8.343, 10.082], [5.978, 2.99, 11.761], [6.224, 1.93, 12.889], [0.245, 10.005, 6.324], [4.362, 2.538, 24.692], [5.261, 7.876, 18.729], [7.012, 2.893, 17.434], [1.92, 2.537, 24.753], [9.489, 0.895, 20.62], [3.07, 4.286, 24.327], [9.57, 7.786, 22.738], [8.38, 0.928, 16.911], [0.481, 6.036, 23.228], [9.611, 9.542, 24.689], [7.123, 9.815, 17.333], [2.814, 8.124, 18.78], [2.13, 1.992, 16.906], [10.759, 9.537, 21.12], [2.931, 9.471, 21.004], [9.61, 2.541, 24.691], [7.169, 2.539, 24.746], [3.069, 0.786, 24.326], [6.85, 0.789, 22.928], [8.289, 9.67, 20.725], [8.316, 4.288, 24.32], [9.669, 4.13, 20.567], [1.92, 9.535, 24.751], [0.483, 2.538, 23.222], [9.572, 0.795, 22.735], [1.73, 2.364, 18.794], [1.541, 9.604, 19.518], [2.945, 0.506, 18.945], [10.848, 0.716, 19.101], [10.591, 8.209, 18.892], [3.069, 7.785, 24.328], [5.623, 0.908, 19.185], [6.533, 5.999, 19.172], [5.731, 6.039, 23.218], [6.846, 4.289, 22.929], [8.316, 7.788, 24.32], [5.503, 9.471, 20.968], [4.12, 0.75, 20.631], [4.322, 0.789, 22.741], [5.449, 2.535, 21.108], [7.17, 6.039, 24.744], [4.363, 9.541, 24.698], [9.488, 7.921, 20.537], [4.321, 7.792, 22.741], [4.048, 7.732, 20.67], [8.319, 0.789, 24.318], [1.598, 0.788, 22.937], [0.485, 9.536, 23.222], [5.633, 6.297, 21.003], [6.807, 2.696, 19.56], [10.778, 2.474, 21.158], [5.732, 2.538, 23.219], [9.511, 5.404, 16.68], [10.656, 3.713, 18.904], [2.919, 2.386, 20.688], [1.596, 4.289, 22.941], [1.922, 6.036, 24.759], [4.365, 6.039, 24.695], [10.312, 6.062, 20.918], [7.17, 9.539, 24.746], [7.85, 7.612, 19.323], [8.158, 0.998, 18.969], [9.567, 4.294, 22.736], [4.318, 4.292, 22.738], [9.611, 6.038, 24.7], [9.77, 10.262, 16.295], [1.598, 7.783, 22.94], [6.833, 9.661, 19.356], [5.731, 9.539, 23.223], [3.893, 4.184, 20.52], [5.45, 4.268, 19.218], [6.847, 7.79, 22.929], [8.676, 0.331, 12.561], [6.595, -0.003, 13.636], [7.606, 4.441, 14.858], [4.681, 1.356, 16.782], [1.602, 0.073, 15.484], [8.272, 2.558, 20.908], [4.952, -0.079, 14.249], [9.074, 2.645, 13.752], [8.672, 7.924, 16.603], [3.756, 6.716, 16.742], [7.984, 4.662, 19.52], [4.684, 7.66, 14.542], [3.026, 6.041, 20.616], [0.557, 9.576, 12.633], [9.198, 2.758, 16.256], [1.446, 5.862, 18.099], [7.392, 0.956, 15.019], [2.904, 3.996, 18.779], [6.91, 5.697, 17.167], [8.081, 4.323, 16.542]]}, "run_times": ["melt and quench of 2 cells with the learned potential PET-MAD, 64 runs (164 atoms): 1,806 to 5,911 s each on 4 vCPUs (AMD EPYC, Intel Xeon).", "r²SCAN relaxation, 127 runs (164 atoms): 127 to 850 s each on 16 vCPUs (AMD EPYC, Intel Xeon).", "HSE06 single point, 4 runs (164 atoms): 457 to 719 s each on 16 vCPUs (AMD EPYC)."]}